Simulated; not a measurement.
{"formula": "AgZnVO4", "space_group": "I-4", "property": "point defect", "of": {"defect": "Ag on Zn's site"}, "method": {"name": "DD-RSH-CAM supercell at one k-point, with the atoms held where r²SCAN left them after a search in PBEsol, and corrected for its size", "program": "VASP 6.6.1, with our DFT code for the band gap and the permittivities, and pydefect 0.10.1 for the correction"}, "notes": ["Charges from +1 to −3 were calculated, in a supercell of 56 atoms whose images lie 10.2 Å apart. There, at one mean-value k-point, away from Γ, VASP relaxed 16 defect structures with PBEsol, and then, with r²SCAN, the best at each charge that the defect held. A relaxation stops, often at its first step in the second functional, once it is predicted to gain under 4 meV more in the first or 8 meV in the second, and that gain is counted. One that runs out of steps may have up to 50 meV left. The size correction (after Kumagai and Oba) uses a static permittivity of 7.2 to 9.7 by axis.", "Where Ag has a partly filled d or f shell, its levels are less sure, since its structures and spins come from semilocal functionals, and a hybrid too can misplace such a shell.", "Each charge's spin was chosen at a k-point that splits degenerate levels, and in PBEsol unless another came close there, so a higher one may be the true one. Only the nearest neighbours are listed, so longer bonds may be left out.", "The remaining notes are on the crystal's structure and ground state.", "r²SCAN puts Cu's and Ag's filled d levels too high, so such a compound's gap is typically 0.8 to 1.5 eV too narrow, and can close."], "caution": "Some of these results are doubtful; see the notes after them.", "values": {"host_band_gap_eV": 5.61, "stable_charges": [1, 0, -1], "further_charges_may_be_stable": true, "transition_levels": [{"charges": "+1/0", "above_valence_band_eV": 0.08, "below_conduction_band_eV": 5.53}, {"charges": "0/-1", "above_valence_band_eV": 2.17, "below_conduction_band_eV": 3.44}]}, "structure": {"cell": {"a": 5.113, "c": 8.162}, "sites": [["Ag", "2a", 0, 0, 0], ["Zn", "2b", 0, 0, 0.5], ["V", "2c", 0, 0.5, 0.25], ["O", "8g", 0.1582, 0.2746, 0.3704]], "relaxed_in": "r²SCAN", "starting_structure": "a calculated one from the Alexandria database"}, "ground_state": {"method": "r²SCAN", "program": "our DFT code", "energy_above_hull_meV_per_atom": 19, "magnetic_order": "none"}, "notes_on_the_results": {"notes": ["VASP then ran DD-RSH-CAM on three of the defect's structures and on the perfect cell, with the atoms held. Those are the states that were stable in r²SCAN or might become so, with any other spin that lay lowest in PBEsol but that neither of the two could hold, and the hybrid hasn't tested any other charge. The valence-band top is the perfect cell's highest level, moved by r²SCAN's step from its k-point to the true top, and the gap of 5.6 eV is DD-RSH-CAM's by our DFT code. DD-RSH-CAM's share of exact exchange falls from 100% at short range to 26% at long range, which is the inverse of the crystal's electronic permittivity, and is half way between at 0.4 Å. Where a band edge is made of d levels whose shell isn't full, DD-RSH-CAM's gap can be far too wide: by 1 to 3 eV in the monoxides from MnO to NiO (Liu et al., 2020, J. Phys.: Condens. Matter 32, 015502). In our tests it is 0.7 eV too wide in TiO₂, whose shell is empty, and in LiCoO₂, whose cobalt has no moment, it is 6.5 eV where HSE06 gives 4.2.", "As the Fermi level rises through the gap, the defect's charge goes from +1 to 0, then −1. (+1/0) lies 0.08 eV above the valence-band top and 5.53 eV below the conduction-band bottom. (0/−1) lies 2.17 eV above the valence-band top and 3.44 eV below the conduction-band bottom.", "Counting from the valence-band top, the study from r²SCAN's energies, in HSE06's gap of 3.8 eV, has (0/−1) at 1.54 eV. That puts (0/−1) 2.22 eV below HSE06's conduction-band bottom. That study's energy at a charge of 0 isn't plain r²SCAN's, whose self-interaction tends to spread a carrier. The trapped hole's energy is taken from its orbital, as calculated in the same structure without that carrier.", "At a charge of −1, it has 4 O at 2.22 Å, where Zn had 4 O at 1.94 Å. At a charge of 0, with one unpaired electron and 46% of the atoms' spin on one Ag, it has 4 O at 2.26 Å, where Zn had 4 O at 1.94 Å. At a charge of +1, it has 3 O at 2.04 to 2.44 Å, where Zn had 4 O at 1.94 Å (of which 1 O is now 2.98 Å away), and lies 1.4 Å off the site, and 2 O atoms have moved 1.3 to 1.5 Å towards the defect's site, and two O have formed a bond of 1.45 Å.", "At a charge of +1, DD-RSH-CAM leaves a force of 2.4 eV/Å, net of any in the perfect cell, on an atom, so that state might gain up to some tenths of an eV by relaxing. With self-interaction taken out, the study in r²SCAN traps a hole 1.54 eV from the valence-band top, at a charge of 0. Methods can differ by half an eV or more on such a carrier, even on one structure.", "No starting structure put a second hole into the first one's distortion, so a state with two may lie lower than any here, which would deepen its level or add one.", "The level (+1/0) lies so near the valence-band top that the charge +1 may not be stable. In the study in r²SCAN, the last hole at a charge of +1 is bound hardly more deeply, if at all, than one that traps itself in the perfect crystal, which gains 0.53 eV with its self-interaction avoided. So it may belong or pass to the host, and that charge may not be stable."], "on_the_method": {"known_error": "This sort of defect wasn't checked systematically, but donors' levels deeper than 0.1 eV were 0.4 eV from measured ones on average, and anion vacancies' 0.2 eV."}}, "run_times": {"this_property": ["Our DFT code, r²SCAN DFPT permittivity and Born charges with their ground state (7 atoms, 128 k-points, further k-points of its own for the field's response): 15 s on 4 vCPUs (Intel Xeon).", "Our DFT code, RPA@r²SCAN dielectric matrix at one q-point with its ground state (7 atoms, 9 k-points, 958 empty bands, 150 eV screening cutoff): 13 s on 16 vCPUs (Intel Xeon).", "Our DFT code, DD-RSH-CAM single point (7 atoms, 5×5×5 k-mesh): 22 s on 16 vCPUs (Intel Xeon).", "Our DFT code, DD-RSH-CAM's screened stand-in single point with band energies, 2 runs (7 atoms, 5×5×5 k-mesh): 38 s (bands at 1 k-point) and 61 s (bands at 3 k-points) on 16 vCPUs (Intel Xeon).", "Our DFT code, r²SCAN single point (7 atoms, 5×5×5 k-mesh): 8 s on 4 vCPUs (Intel Xeon).", "Our DFT code, HSE06 single point with band energies (7 atoms, 5×5×5 k-mesh, bands at 3 k-points): 27 s on 16 vCPUs (AMD EPYC).", "Our DFT code, r²SCAN single point with band energies (7 atoms, 6×6×6 k-mesh, bands at 4 k-points): 11 s on 4 vCPUs (Intel Xeon).", "Our DFT code, r²SCAN DFPT Γ-point phonons, permittivity and Born charges with their ground state (7 atoms, 128 k-points, further k-points of its own for the field's response): 17 s on 16 vCPUs (AMD EPYC).", "pydefect, finite-size charge corrections, 22 runs: 2 to 4 s each on 4 vCPUs, summing to 57 s.", "Its runs, timed or not, include those on the perfect crystal, and the semilocal search for the defect's structures."]}}